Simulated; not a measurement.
{"material": "amorphous Ge₃₄Te₄₂Se₂₄", "nominal_atomic_percent": {"Ge": 34.0, "Se": 24.0, "Te": 42.0}, "how_its_cells_were_made": "A learned potential (a NEP) cooled 6 melts of about 100 atoms (starting temperature 1200 K) at 0.7 K/ps, under 0.3 GPa, and another, PET-MAD, annealed them. VASP, in r²SCAN+rVV10 without spin, then relaxed each glass's atoms and volume at 0 K. The melts were cooled under a load, which was chosen to bring six trial glasses near their measured densities. So fast a quench leaves more disorder than a real glass has, and the composition may really crystallise or unmix.", "cell": "Number 3 of 6. One cell's values scatter about the glass's.", "atoms_in_the_cell": {"Ge": 34, "Se": 24, "Te": 42}, "structure": {"method": "A learned potential's quench, last relaxed in r²SCAN+rVV10 by our DFT code.", "cubic_cell_side_angstrom": 14.722, "positions_angstrom": {"Ge": [[11.09, 4.95, 13.41], [13.74, 11.44, 6.13], [5.5, 2.49, 5.03], [10.34, 13.81, 11.42], [10.78, 1.84, 4.49], [14.05, 11.53, 0.8], [11.59, 6.59, 8.23], [1.6, 5.81, 3.82], [1.46, 5.87, 11.96], [2.94, 10.68, 14.05], [4.78, 13.58, 1.42], [1.59, 4.69, 6.11], [4.93, 6.46, 4.68], [8.26, 8.04, 3.91], [8.96, 12.71, 8.23], [7.3, 10.31, 10.64], [14.02, 7.91, 5.56], [7.78, 2.71, 10.03], [8.1, 5.05, 6.07], [7.45, 5.78, 12.53], [1.36, 1.09, 9.37], [2.86, 1.26, 2.84], [1.39, 9.35, 7.89], [12.67, 6.7, 10.51], [10.42, 10.42, 1.93], [4.41, 8.77, 11.22], [7.36, 1.84, 12.44], [14.6, 9.33, 12.58], [7.8, 0.81, 6.51], [1.77, 13.15, 6.81], [12.08, 2.65, 1.76], [9.23, 12.93, 13.45], [13.15, 0.24, 10.44], [4.13, 3.33, 11.2]], "Se": [[6.07, 4.55, 10.47], [3.03, 14.52, 8.26], [7.02, 0.93, 4.17], [11.54, 7.21, 12.52], [0.86, 9.75, 5.35], [2.32, 4.65, 1.83], [10.54, 12.55, 0.71], [0.21, 6.53, 7.27], [6.06, 2.44, 7.3], [0.58, 0.3, 11.5], [9.77, 2.55, 2.45], [3.15, 2.03, 5.05], [13.06, 2.32, 3.92], [6.53, 8.06, 10.39], [12.2, 12.75, 10.34], [8.32, 13.93, 10.17], [1.65, 10.85, 12.05], [3.01, 4.38, 13.03], [0.46, 11.79, 8.28], [3.31, 7.5, 3.29], [8.13, 0.25, 14.13], [6.59, 7.91, 5.64], [11.24, 1.31, 11.4], [12.91, 10.63, 13.64]], "Te": [[4.6, 8.67, 13.78], [13.72, 9.06, 10.16], [9.96, 6.22, 4.49], [0.72, 7.3, 14.0], [6.22, 4.52, 3.53], [4.9, 0.97, 11.81], [0.05, 14.06, 0.43], [0.93, 2.53, 1.59], [2.75, 7.16, 10.04], [9.55, 4.7, 10.84], [9.27, 6.02, 0.4], [6.84, 12.96, 6.88], [11.25, 13.5, 7.18], [9.0, 6.41, 8.57], [1.45, 10.13, 1.39], [11.13, 8.01, 1.25], [3.72, 12.06, 5.41], [10.37, 13.98, 4.62], [3.92, 5.77, 6.9], [9.09, 10.53, 4.2], [7.72, 10.81, 13.19], [13.79, 1.3, 8.19], [7.0, 8.16, 1.59], [6.86, 12.33, 2.39], [12.77, 10.9, 2.99], [5.28, 10.08, 2.61], [4.79, 11.31, 10.1], [7.12, 3.74, 14.24], [2.64, 3.33, 9.11], [11.92, 8.88, 6.88], [10.06, 2.97, 6.78], [14.7, 13.86, 5.11], [13.91, 6.68, 3.27], [12.45, 0.68, 14.7], [14.24, 4.64, 10.7], [4.23, 10.12, 7.64], [3.94, 13.02, 13.73], [9.33, 10.27, 9.02], [2.55, 13.33, 2.94], [13.14, 4.7, 0.51], [4.92, 1.46, 1.28], [12.48, 4.65, 6.78]]}}, "density": {"method": "The volume that VASP's r²SCAN+rVV10 gave after the learned potential's quench.", "known_error": "It was about 4% under the measured density in 32 chalcogenide glasses and films.", "g_per_cm3": 5.06}, "thermal_conductivity": {"method": "Calculated by the harmonic theory of Allen and Feldman, in r²SCAN+rVV10 without spin, by our plane-wave PAW DFT code. That relaxed the cell's atoms again at its volume, to 0.003 eV/Å, and found its force constants by perturbation theory, at 300 eV and Γ. They were interpolated to 4×4×4 wavevectors. The long-ranged forces of the Born charges are left out in this cell, where the filled and empty levels at that k-point, which may be a defect's, lie within 0.5 eV, and the levels there are smeared by 0.05 eV. A mode's diffusivity sums its couplings to the others by the heat flux, and we gave that sum's delta function a Gaussian's standard deviation of 0.33 meV, which is four spacings of the lower half of the modes. The modes have Bose–Einstein statistics, and the structure is frozen at every temperature. Anharmonicity, the long free paths of sound waves, any electrons' heat and a film's interfaces are left out.", "known_error": "It usually reads low, and it failed its check on changes. For about 35 chalcogenide glasses and films at room temperature, it gave a median of about 0.75 of the measured value, and 0.6 to 1.15 for eight in ten. Most bulk selenides read about 0.7, as did Ge₂Sb₂Te₅, the best-measured film, while one laboratory's films and two Te-rich glasses mostly read high. It followed the changes among bulk Ge–Ga–Se glasses, but among like tellurides it did worse than assuming none. Other temperatures are unchecked, and many such glasses soften or crystallise below 600 K.", "at_300_k_w_per_m_k": 0.139, "along_x_y_and_z_at_300_k_w_per_m_k": [0.152, 0.146, 0.119], "by_temperature_w_per_m_k": {"100 K": 0.13, "150 K": 0.135, "200 K": 0.137, "250 K": 0.138, "300 K": 0.139, "400 K": 0.139, "500 K": 0.14, "600 K": 0.14}}, "run_times": ["r²SCAN+rVV10 relaxation, perturbation theory and Allen–Feldman sums in our DFT code (100 atoms): 1,051 s on 16 vCPUs (AMD EPYC)."]}